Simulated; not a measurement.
{"formula": "Rb2K2ZnBi2", "space_group": "R-3m", "property": "refractive index and optical absorption", "method": {"name": "r²SCAN with spin–orbit coupling, by independent particles, with the shift that would give HSE06's gap without the coupling, and without excitons, local fields or phonons", "program": "dft", "known_error": "In our tests it missed 15 measured gaps of compounds of Tl, Pb or Bi by 0.4 eV on average, mostly too low, and eight refractive indices were 4% too high."}, "notes": ["Each transition is smeared by 0.1 eV, which limits how well an onset is placed.", "The remaining notes are on the crystal's structure and ground state.", "The ground state's two gaps alone don't show whether spin–orbit coupling has inverted the bands.", "Without spin–orbit coupling, the gap in r²SCAN+rVV10 of a compound of Pb, Bi or Po can be far wider than the real one, as it is in PbTe and Bi₂Te₃.", "With spin–orbit coupling a gap in r²SCAN+rVV10 is usually too narrow, unless the bands are inverted, so it needn't be nearer the real one than the gap without."], "caution": "Some of these results are doubtful; see the notes after them.", "structure": {"cell": {"a": 6.179, "c": 29.018}, "sites": [["Rb", "6c", 0, 0, 0.3759], ["K", "6c", 0, 0, 0.2092], ["Zn", "3a", 0, 0, 0], ["Bi", "6c", 0, 0, 0.0877]], "relaxed_in": "r²SCAN+rVV10", "starting_structure": "a calculated one from the Open Quantum Materials Database"}, "values": {"refractive_index_at_long_wavelengths": 2.55, "electronic_permittivity": 6.52, "refractive_index_at_589_nm": 3.05, "refractive_index_at_589_nm_by_polarisation": {"across c": 2.73, "along c": 3.64}, "birefringence_at_long_wavelengths": 0.676, "birefringence_at_589_nm": 0.911, "abbe_number": null, "onset_of_direct_absorption_at_1_per_μm_eV": 1.27, "onset_above_band_gap_eV": 0.61, "onset_of_direct_absorption_at_10_per_μm_eV": 1.77, "direct_absorption_at_589_nm_per_μm": 19, "efficiency_of_an_ideal_solar_cell_0.5_μm_thick_by_direct_absorption_percent": 13.9}, "ground_state": {"method": "r²SCAN+rVV10", "program": "dft", "energy_above_hull_meV_per_atom": 11, "magnetic_order": "none"}, "notes_on_the_results": {"notes": ["Every transition is moved up by 0.13 eV, which without the coupling would make the least direct gap 1.07 eV, as in HSE06. The coupling narrows r²SCAN's least direct gap by 0.42 eV, to 0.53 eV, which the shift makes 0.65 eV. It narrows r²SCAN's band gap by 0.34 eV, and the same change turns the 0.99 eV in HSE06 into 0.65 eV.", "Direct absorption that is under 1 per μm, but can still matter in a thick piece, begins at the least direct gap of 0.65 eV.", "Some polarisation reaches 1 per μm at 1.23 eV, and at 1.33 eV all of them do, a spread of 0.10 eV. By axis, it is first reached at 1.23 eV across c and 1.33 eV along c.", "Up to 8 eV, the mean ε₂, smoothed by 0.1 eV, has peaks of 10 at 2.7 eV and 3.9 at 5.5 eV.", "Light of 589 nm lies above the direct gap, so the index there is the real part of a complex one, which we haven't tested and which can change fast with the wavelength. The mean index rises by 0.3538 from 656 to 486 nm, for an Abbe number of 5.8, which doesn't count, since the crystal absorbs at or near those wavelengths.", "Sunlight (AM1.5G) offers 61.1 mA/cm² above the band gap of 0.65 eV, of which a film 500 nm thick on a mirror, with no reflection at its front, absorbs 41.1. With only the radiative loss of a perfect absorber with that gap, a film's efficiency would be 13.9%.", "Without the coupling, by the same functional and shift, absorption would reach 1 per μm at 1.58 eV, which is 0.59 eV above its band gap of 0.99 eV; the spread between polarisations would be 0.25 eV; at 589 nm the absorption would be 7.1 per μm and the index 3.33; a film's efficiency would be 18.2%."]}, "run_times": {"this_property": ["r²SCAN single point, 2 runs (7 atoms): 4 s (32 k-points) and 5 s (108 k-points) on 4 vCPUs (AMD EPYC).", "r²SCAN single point with band energies, 2 runs (7 atoms, 108 k-points): 7 s (bands at 21 k-points) and 9 s (bands at 48 k-points) on 4 vCPUs (AMD EPYC).", "HSE06 single point with band energies (7 atoms, 49 k-points, bands at 4 k-points): 21 s on 16 vCPUs (AMD EPYC).", "r²SCAN+SOC single point with band energies (7 atoms, 49 k-points, with a search for the band edges over many further k-points): 7 s on 16 vCPUs (AMD EPYC).", "r²SCAN+SOC ground state and band symmetries (7 atoms, 4×4×4 k-mesh): 19 s on 16 vCPUs (AMD EPYC).", "r²SCAN+SOC single point with independent-particle optics (7 atoms, 108 k-points, 2,916-point k-mesh for the optics, 184 bands): 4.2 min on 16 vCPUs (Intel Xeon).", "r²SCAN single point with independent-particle optics (7 atoms, 108 k-points, 2,916-point k-mesh for the optics, 92 bands): 23 s on 16 vCPUs (AMD EPYC).", "r²SCAN single point with independent-particle optics (7 atoms, 108 k-points, 92 bands, k·p interpolation between the k-points): 25 s on 4 vCPUs (AMD EPYC).", "Together these used 89 vCPU-minutes."]}}